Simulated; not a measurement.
{"formula": "CaZn4Sn3", "space_group": "P4/mmm", "property": "orbital make-up of the electronic states", "method": {"name": "r²SCAN, with Löwdin's projections of the states", "program": "our DFT code", "known_error": "In our tests on 61 crystals, our DFT code and VASP agreed within 0.05 eV on a centre and 1 point on a share nine times in ten, but another choice of orbitals often changes a share by 10 to 60% of itself, and typically moves a centre by 0.1 eV, or by 0.3 for an early metal's d and 0.7 for a metal's p."}, "notes": ["Our DFT code projects the states on free atoms' orbitals, made orthogonal by Löwdin's method, and our own script averages over energy, so counts and shares are approximate.", "A shell's centre is the mean energy of the middle 80% of its filled states, over all its element's atoms, and its marks are the means around their 10% and 90% points. Its count includes its share of the bonds, so a formally empty shell has one too.", "In our tests against measurement (in arXiv:1505.05245 and arXiv:2007.11150), r²SCAN put the d states of Zn and Cd 1.6 to 3.2 eV too high.", "Energies are from the Fermi level, and states are counted down to −17 eV. A shell may have gaps between its marks, so its centre is a mean and needn't be a level. Weight in a distant band can pull a mark far out, and the centre too.", "Densities of states are of both spins, and are converged to about 5%, except beside narrow peaks and in dips. Those at the Fermi level are averaged over about 0.1 eV, so beside a steep edge they take in its tail.", "The rest of the states lies in shells that aren't named, such as most elements' outer s, or in no orbital, as between the atoms. Most metals' empty p shells aren't projected on, so their neighbours' counts and shares take in part of that weight.", "The empty d shell of Ca is projected on for the shares, and not for the counts.", "The d shell of Ca is wide enough to take in part of the neighbours' states, so its weight at the Fermi level can be too high.", "These states are calculated without spin–orbit coupling, which would split Sn 5p.", "The remaining notes are on the crystal's structure and ground state.", "r²SCAN puts grey tin, the reference for Sn, about 0.1 eV per atom too far below white tin, the metal (against the real difference in Mehl et al., arXiv:2010.07168). So a metal's formation energy can be about 0.1 eV too high for each Sn atom, as our fit to measured intermetallics also finds, with a wide scatter. That changes its energy above the hull only where elemental Sn is a competing phase."], "values": {"filled_shells": {"Zn 3d": {"electrons_per_atom": 10.0, "centre_eV": -7.82, "lower_mark_eV": -8.1, "upper_mark_eV": -7.5}, "Sn 5s": {"electrons_per_atom": 1.7, "centre_eV": -7.93, "lower_mark_eV": -10.0, "upper_mark_eV": -3.1}, "Sn 5p": {"electrons_per_atom": 3.8, "centre_eV": -3.1, "lower_mark_eV": -6.8, "upper_mark_eV": -0.8}}, "states_at_the_fermi_level_per_eV_per_atom": 0.3, "mean_states_per_eV_per_atom_in_ranges_from_the_fermi_level": {"−1.5 to 0 eV": 0.3, "−0.3 to 0 eV": 0.29, "0 to 0.3 eV": 0.24, "0 to 1.5 eV": 0.33}, "shares_at_the_fermi_level_percent": {"Sn 5p": 56, "Ca 3d": 8, "Sn 5s": 4, "Zn 3d": 2, "the rest": 29}, "states_at_the_fermi_level_per_eV_per_atom_of_its_element": {"Ca 3d": 0.2, "Zn 3d": 0.011, "Sn 5s": 0.036, "Sn 5p": 0.45}}, "structure": {"cell": {"a": 4.758, "c": 8.101}, "sites": [["Ca", "1a", 0, 0, 0], ["Zn", "4i", 0, 0.5, 0.3291], ["Sn", "1b", 0, 0, 0.5], ["Sn", "2h", 0.5, 0.5, 0.172]], "relaxed_in": "r²SCAN", "starting_structure": "a guess, made by putting other elements into a known structure and scaling its cell"}, "ground_state": {"method": "r²SCAN", "program": "our DFT code", "energy_above_hull_meV_per_atom": 138, "magnetic_order": "none"}, "notes_on_the_results": {"notes": ["Within 1.5 eV of the Fermi level the density of states, per eV and atom and averaged over about 0.1 eV, is highest (0.56) at the upper end of that range. Within 1.5 eV of the Fermi level it is lowest (0.19) at +0.50 eV."]}, "run_times": {"this_property": ["Our DFT code, r²SCAN single point with density of states, 2 runs (8 atoms, 320 k-points, 1,568-point k-mesh for the density of states): 13 to 14 s each on 16 vCPUs (AMD EPYC).", "Of these, the runs added for the analysis of the shells (methods run: r²SCAN) used 3.7 vCPU-minutes.", "Of these, the runs added for the analysis of the Fermi level (methods run: r²SCAN) used 3.5 vCPU-minutes.", "A calculation may also rest on runs that weren't added for it."]}}